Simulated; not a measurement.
{"formula": "MgGaSi", "space_group": "Pnma", "property": "optical response and colour of a metal", "method": {"name": "r²SCAN", "program": "dft", "known_error": "In our tests on 21 metals, its reflectance near 633 nm missed the measured one by 4 percentage points in the median, but by 19 to 28 in copper, TiN and AuAl₂, and in an earlier test by 38 in VN."}, "notes": ["The spectrum is that of independent particles, without local fields or spin–orbit coupling. The free electrons' damping isn't calculated, but taken as 0.1 eV. The transitions between bands are smeared by 0.1 eV, and their lifetimes, which would smooth peaks and dips, are left out.", "A reflectance is a flat surface's at normal incidence, and the colour is that of its mirror reflection in daylight. They and ε are means over polarisations. The film is free-standing and has that mean ε, and the sunlight is AM1.5G. The sphere is far smaller than the wavelength, and a value for a range is a mean over photon energy. The dip is the lowest clear local minimum from 390 to 750 nm, and its place is only rough.", "The lowest plasmon is taken as the first energy at which ε₁ rises through zero with an ε₂ under 2, or under 5 if that zero is sharp. The strongest peak of energy loss can lie far higher. Over 8 eV ε₁ often grazes zero, so the plasmon can be many eV wide, and another zero could have counted. Its energy hasn't been tested against measurement."], "structure": {"cell": {"a": 6.479, "b": 4.026, "c": 8.224}, "sites": [["Mg", "4c", 0.0246, 0.25, 0.1701], ["Ga", "4c", 0.1573, 0.25, 0.5897], ["Si", "4c", 0.2707, 0.25, 0.891]], "relaxed_in": "r²SCAN", "starting_structure": "a calculated one from the Alexandria database"}, "values": {"unscreened_plasma_energy_of_free_electrons_eV": 5.88, "least_unscreened_plasma_energy_over_polarisations_eV": 3.6, "polarisation_of_plasmon_and_onset": "along c", "lowest_plasmon_eV": 14.69, "interband_onset_eV": null, "reflectance_percent": {"450 nm": 69, "550 nm": 61, "633 nm": 62, "650 nm": 63}, "permittivity_at_633_nm": {"ε1": -8.1, "ε2": 28}, "dip_in_reflectance": {"wavelength_nm": 580, "reflectance_percent": 60}, "interband_ε2": {"0.5 eV": 74, "0.75 eV": 48, "1 eV": 47, "1.25 eV": 39, "1.5 eV": 37, "2 eV": 26, "3 eV": 26, "5 eV": 4.9}, "plasmonic_quality_−ε1/ε2_at_633_nm": 0.29, "colour_CIELAB": {"L*": 83, "a*": 2, "b*": -6, "C*": 6}, "sunlight_absorbed_by_an_opaque_piece_percent": 32, "daylight_through_a_10_nm_film_percent": 16, "width_of_hyperbolic_range_eV": 0.0, "absorption_of_a_small_sphere_in_water_um2_per_um3": {"400 to 700 nm": 7.5, "700 to 1350 nm": 3.4}, "mean_interband_ε2_from_800_to_2500_nm": 47}, "ground_state": {"method": "r²SCAN", "program": "dft", "energy_above_hull_meV_per_atom": 137, "magnetic_order": "none"}, "notes_on_the_results": {"notes": ["The free electrons' plasma energy is 5.88 eV (3.6 along a, 6.1 along b and 7.3 along c). The plasmon is given for light polarised along c, where the crystal conducts best. With the transitions between bands, the lowest plasmon lies at 14.69 eV, where that polarisation's ε₁ rises through zero and ε₂, with the free electrons' part, is 0.07.", "Up to 8 eV, the mean ε₂ of the transitions between bands has a local peak of 33 at 2.8 eV. For light polarised along c, the ε₂ of the transitions between bands is already over 1 at 0.3 eV, the lowest energy that is looked at, so no onset is given. A clear window, in which it stays under 1 just above the plasmon, is looked for only where the plasmon lies under 5 eV.", "At 633 nm, by axis, ε is 2.9 + 30i along a, 2.1 + 17i along b and −29 + 36i along c. Depending on the polarisation, it reflects 59% along a, 49% along b and 78% along c, a contrast of 29 points.", "The absorption of a small sphere of it in water has no strong, clear peak between 0.5 and 5 eV, but rises to 43 μm² per μm³ by 5 eV. The sphere's plasmon needs ε₁ near −3.5 and a small ε₂.", "From 0.62 eV to 2.81 eV, ε₁ is negative for one polarisation and positive for another. But to count as hyperbolic it has to be larger in size than ε₂ in both, and no such range is 0.05 eV wide. Within that stretch it comes nearest at 2.52 eV, where ε is 1.4 + 34i along a, 17 + 25i along b and −24 + 21i along c."]}, "run_times": {"this_property": ["r²SCAN single point with independent-particle optics (12 atoms, 280 k-points, 140-point k-mesh for the optics, 120 bands, k·p interpolation between the k-points): 2.8 min on 4 vCPUs (Intel Xeon)."]}}